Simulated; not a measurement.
{"formula": "Mg2HfPd9", "space_group": "P4/mmm", "property": "orbital make-up of the electronic states", "method": {"name": "r²SCAN, with Löwdin's projections of the states", "program": "our DFT code", "known_error": "In our tests on 61 crystals, our DFT code and VASP agreed within 0.05 eV on a centre and 1 point on a share nine times in ten, but another choice of orbitals often changes a share by 10 to 60% of itself, and typically moves a centre by 0.1 eV, or by 0.3 for an early metal's d and 0.7 for a metal's p."}, "notes": ["Our DFT code projects the states on free atoms' orbitals, made orthogonal by Löwdin's method, and our own script averages over energy, so counts and shares are approximate.", "A shell's centre is the mean energy of the middle 80% of its filled states, over all its element's atoms, and its marks are the means around their 10% and 90% points. Its count includes its share of the bonds, so a formally empty shell has one too.", "Energies are from the Fermi level, and states are counted down to −12 eV, or −17 for Hf 5d. A shell may have gaps between its marks, so its centre is a mean and needn't be a level. Weight in a distant band can pull a mark far out, and the centre too.", "Densities of states are of both spins, and are converged to about 5%, except beside narrow peaks and in dips. Those at the Fermi level are averaged over about 0.1 eV, so beside a steep edge they take in its tail.", "The rest of the states lies in shells that aren't named, such as most elements' outer s, or in no orbital, as between the atoms. Most metals' empty p shells aren't projected on, so their neighbours' counts and shares take in part of that weight.", "These states are calculated without spin–orbit coupling, which would split Hf 5d."], "values": {"filled_shells": {"Hf 5d": {"electrons_per_atom": 2.7, "centre_eV": -3.14, "lower_mark_eV": -5.0, "upper_mark_eV": -0.6}, "Pd 4d": {"electrons_per_atom": 9.4, "centre_eV": -2.66, "lower_mark_eV": -4.5, "upper_mark_eV": -0.8}}, "states_at_the_fermi_level_per_eV_per_atom": 0.82, "mean_states_per_eV_per_atom_in_ranges_from_the_fermi_level": {"−1.5 to 0 eV": 1.22, "−0.3 to 0 eV": 1.11, "0 to 0.3 eV": 0.49, "0 to 1.5 eV": 0.22}, "shares_at_the_fermi_level_percent": {"Pd 4d": 75, "Hf 5d": 5, "the rest": 20}, "states_at_the_fermi_level_per_eV_per_atom_of_its_element": {"Hf 5d": 0.53, "Pd 4d": 0.82}}, "structure": {"cell": {"a": 3.957, "c": 11.825}, "sites": [["Mg", "2g", 0, 0, 0.3366], ["Hf", "1a", 0, 0, 0], ["Pd", "1c", 0.5, 0.5, 0], ["Pd", "2e", 0, 0.5, 0.5], ["Pd", "2h", 0.5, 0.5, 0.3327], ["Pd", "4i", 0, 0.5, 0.1665]], "relaxed_in": "r²SCAN", "starting_structure": "a calculated one from the Alexandria database"}, "ground_state": {"method": "r²SCAN", "program": "our DFT code", "energy_above_hull_meV_per_atom": 10, "magnetic_order": "none"}, "notes_on_the_results": {"notes": ["Within 1.5 eV of the Fermi level the density of states, per eV and atom and averaged over about 0.1 eV, is highest (2.23) at the lower end of that range. Within 1.5 eV of the Fermi level it is lowest (0.088) at +1.30 eV."]}, "run_times": {"this_property": ["Our DFT code, r²SCAN single point with density of states (12 atoms, 243 k-points, 1,734-point k-mesh for the density of states): 24 s on 16 vCPUs (AMD EPYC)."]}}